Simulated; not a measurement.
{"formula": "Mg2GeBr6", "space_group": "P-31m", "property": "band gap", "method": {"name": "HSE06, without phonons or spin–orbit coupling, but for the values that name the coupling", "program": "dft", "known_error": "In our tests on 31 oxides and halides of Zn, Cd, Ga, In, Ge, Sn or Sb, HSE06's gap was nearly always narrower than the measured one, by 0.55 eV on average."}, "values": {"band_gap_eV": 3.98, "gap_type": "direct", "valence_top_at": "A", "conduction_bottom_at": "A", "least_direct_gap_eV": 3.98, "band_gap_with_spin_orbit_eV": 3.95}, "structure": {"cell": {"a": 6.75, "c": 6.274}, "sites": [["Mg", "2c", "1/3", "2/3", 0], ["Ge", "1a", 0, 0, 0], ["Br", "6k", 0.3475, 0, 0.243]], "relaxed_in": "r²SCAN+rVV10", "starting_structure": "a calculated one from the Alexandria database"}, "ground_state": {"method": "r²SCAN+rVV10", "program": "dft", "energy_above_hull_meV_per_atom": 10, "band_gap_eV": 3.46, "magnetic_order": "none"}, "notes_on_the_results": {"notes": ["The gap with spin–orbit coupling is HSE06's, less the 0.03 eV that the coupling takes from the gap in r²SCAN on this structure."]}, "run_times": {"this_property": ["HSE06 single point with band energies (9 atoms, 3×3×3 k-mesh, bands at 4 k-points): 9 s on 16 vCPUs (Intel Xeon).", "r²SCAN single point, 2 runs (9 atoms): 5 s (4×4×4 k-mesh) and 12 s (150 k-points) on 4 vCPUs.", "r²SCAN single point with band energies, 2 runs (9 atoms, 4×4×4 k-mesh): 5 s (bands at 11 k-points) and 7 s (bands at 48 k-points) on 4 vCPUs (AMD EPYC).", "r²SCAN+SOC single point with band energies (9 atoms, 4×4×4 k-mesh, with a search for the band edges over many further k-points): 5 s on 16 vCPUs (AMD EPYC).", "Together these used 5.7 vCPU-minutes.", "Of these, the runs added for a study of the band edges with spin–orbit coupling (methods run: r²SCAN, r²SCAN+SOC) used 3.3 vCPU-minutes.", "A calculation may also rest on runs that weren't added for it."]}}